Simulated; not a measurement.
{"formula": "AlAsS3", "space_group": "C2/m", "property": "orbital make-up of the electronic states", "method": {"name": "r²SCAN+rVV10, with Löwdin's projections of the states", "program": "our DFT code", "known_error": "In our tests on 61 crystals, our DFT code and VASP agreed within 0.05 eV on a centre and 1 point on a share nine times in ten, but another choice of orbitals often changes a share by 10 to 60% of itself, and typically moves a centre by 0.1 eV, or by 0.3 for an early metal's d and 0.7 for a metal's p."}, "notes": ["Our DFT code projects the states on free atoms' orbitals, made orthogonal by Löwdin's method, and our own script averages over energy, so counts and shares are approximate.", "A shell's centre is the mean energy of the middle 80% of its filled states, over all its element's atoms, and its marks are the means around their 10% and 90% points. Its count includes its share of the bonds, so a formally empty shell has one too.", "Energies are from the valence-band top, and states are counted down to −17 eV. A shell may have gaps between its marks, so its centre is a mean and needn't be a level. Weight in a distant band can pull a mark far out, and the centre too.", "The shares of the highest filled and the lowest empty state are means over any states that are degenerate with them. Those within 0.3 eV can differ, since a flatter band nearby can outweigh that state.", "The rest of the states lies in shells that aren't named, such as most elements' outer s, or in no orbital, as between the atoms.", "The remaining notes are on the crystal's structure and ground state.", "The gap in r²SCAN+rVV10 is typically 20 to 30% too narrow, by our tests."], "caution": "The crystal's structure or ground state is in some doubt; see the notes after the results.", "values": {"filled_shells": {"Al 3p": {"electrons_per_atom": 1.7, "centre_eV": null, "lower_mark_eV": null, "upper_mark_eV": -1.7}, "As 4s": {"electrons_per_atom": 1.8, "centre_eV": -10.45, "lower_mark_eV": -15.3, "upper_mark_eV": -2.7}, "As 4p": {"electrons_per_atom": 2.8, "centre_eV": null, "lower_mark_eV": null, "upper_mark_eV": -1.5}, "S 3p": {"electrons_per_atom": 4.5, "centre_eV": -2.6, "lower_mark_eV": -5.7, "upper_mark_eV": -0.6}}, "shares_within_0.3_eV_of_the_valence_band_top_percent": {"S 3p": 86, "As 4p": 6, "As 4s": 4, "Al 3p": 1, "the rest": 3}, "shares_within_0.3_eV_of_the_conduction_band_bottom_percent": {"S 3p": 34, "As 4p": 34, "Al 3p": 9, "As 4s": 8, "the rest": 15}, "shares_of_the_highest_filled_state_percent": {"S 3p": 96, "Al 3p": 1, "the rest": 2}, "shares_of_the_lowest_empty_state_percent": {"As 4p": 29, "S 3p": 29, "As 4s": 15, "Al 3p": 8, "the rest": 20}}, "structure": {"cell": {"a": 16.665, "b": 3.334, "c": 9.587, "beta": 119.71}, "sites": [["Al", "4i", 0.163, 0, 0.4068], ["As", "4i", 0.4462, 0, 0.2513], ["S", "4i", 0.136, 0, 0.922], ["S", "4i", 0.2969, 0, 0.3947], ["S", "4i", 0.4272, 0, 0.7863]], "relaxed_in": "r²SCAN+rVV10", "starting_structure": "a calculated one from the Alexandria database"}, "ground_state": {"method": "r²SCAN+rVV10", "program": "our DFT code", "energy_above_hull_meV_per_atom": 91, "magnetic_order": "none"}, "notes_on_the_results": {"notes": ["Part of Al 3p lies far down, among the s bands, which pull its lower mark down to −13.4 eV, and can pull its centre too, which comes out at −6.78 eV, so neither is given as a value.", "Part of As 4p lies far down, among the s bands, which pull its lower mark down to −12.1 eV, and can pull its centre too, which comes out at −4.52 eV, so neither is given as a value.", "The remaining notes are on the crystal's structure and ground state.", "The crystal's relaxation moved far from the starting structure.", "Another structure of this formula, one from Alexandria in space group C2/m too but with its atoms arranged differently, lies 41 meV per atom below the crystal."]}, "run_times": {"this_property": ["Our DFT code, r²SCAN+rVV10 single point with density of states (10 atoms, 8×8×8 k-mesh, 18×18×18 k-mesh for the density of states): 77 s on 16 vCPUs (AMD EPYC)."]}}